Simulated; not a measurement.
{"material": "amorphous SiO₂/largely crystalline HfO₂ with an oxide layer of 75% Pb and 25% Sm", "family": "dipole layers between amorphous silica and largely crystalline hafnia", "design": {"dopant": "Pb", "codopant": "Sm", "share": 25}, "added_cations_1e14_per_cm2": {"Pb": 5.44, "Sm": 1.81}, "method": "Learned potentials made this structure. NEP89 quenched the two films, and PET-MAD relaxed them, and then, with every mass set to 25 u, melted the middle of the stack at 5000 K, held it at 3200 K for 4.5 ps, cooled it to 1400 K in 9 ps and then to 100 K, and relaxed it. r²SCAN in our DFT code at 500 eV (PAW, Γ point, dipole correction) then relaxed it for up to 12 steps, towards 0.12 eV/Å. Atoms tagged 0 stayed where the potentials put them, and those tagged 2 moved as one body. The undoped stacks' and crystalline oxides' values were calculated beforehand in our DFT code, with the same PAW files. A threshold shift is the vacuum step of a blank, which is the same stack with a layer of HfO₂, less this stack's. The learned potential is poor for open 4f shells, so it melted Y in place of Sm, and only the DFT relaxation tells the two apart. There Sm is trivalent, with its 4f electrons held in the core, so their levels are left out of the gap.", "check_against_measurements": "This method missed its check: for six elements, differences between mean shifts were 0.32 V off, where 0.25 was allowed and predicting no change gives 0.44. That supports a large change's direction, and not its size. The other quantities are unchecked. No measured shift was compared for Pb. No measured shift was compared for Sm.", "limits": "There is no silicon channel, gate metal or fixed charge, and the layer was put at the interface by hand. The potentials have no explicit long-range electrostatics. PET-MAD's energies favour large dipoles more than r²SCAN's do, so it probably exaggerates differences between layers. The slab's free faces can set its gap. The melt's height is fixed by an assumed volume for each oxide, which the added thickness mostly repeats.", "note": "This is one small glass. Its step scatters from glass to glass by 0.6 to 1.2 V, depending on the layer, so only the mean of many is a prediction. A state's shares are as our DFT code divides it among the atoms, and another division would give other shares.", "caution": "Some of these results are doubtful; see the notes after them.", "zero_of_the_shifts": "The blank only adds HfO₂ to HfO₂, which should shift nothing, yet its vacuum step lies 0.26 ± 0.05 V from that of the stack with no layer, for an unknown cause. So the zero of these shifts is unsure by about that much, and those from the blank were mostly more negative than the measured ones.", "threshold_shift_of_all_cells_V": {"mean": -0.701, "standard_error": 0.072, "cells": 126, "mean_from_the_stack_with_no_layer": -0.436}, "r2SCAN": {"vacuum_step_hafnia_less_silica_eV": -0.513, "slab_gap_eV": 3.43, "highest_filled_state_shares": {"O": 0.76, "Si": 0.0, "Hf": 0.03, "Pb": 0.2, "Sm": 0.0}, "lowest_empty_state_shares": {"O": 0.41, "Si": 0.01, "Hf": 0.05, "Pb": 0.52, "Sm": 0.01}, "threshold_shift_V": -1.49, "largest_force_left_eV_per_angstrom": 0.06, "dopants": {"Pb": {"effective_coordination_number": 3.96, "oxygen_bond_angstrom": 2.389, "share_of_its_oxygens_on_Si": 0.39, "share_of_its_oxygens_on_Hf": 0.83}, "Sm": {"effective_coordination_number": 6.75, "oxygen_bond_angstrom": 2.404, "share_of_its_oxygens_on_Si": 0.36, "share_of_its_oxygens_on_Hf": 0.71}}, "Si_O_Si_bridges": 42, "oxygens_on_one_Si": 12, "O_O_bonds": 0}, "structure_from_the_learned_potentials": {"cell_angstrom": [10.5, 10.5, 30.0], "elements": "O O Si O Si Si Si O O O O Si O O O O O O O Si O Si O Si O Si Si O O Si O Si O O O O O Si O O Si O Si Si O O Si O O O O Si Si O O O Si O Si O O O O O O O O Si O Si Si O Hf O O Hf O Hf O O Hf O Hf O O O O O Hf Hf O O Hf O O O O Hf O O Hf O O O O O O O Hf Hf O O O O Hf O Hf O Hf Hf O O Hf Hf Hf O O Hf O O Hf O Hf O O O O Hf O Hf O O O O O Pb Pb O O Pb O Pb O O O O Sm O Pb Pb Sm", "tags": "01110001101101101001010101101101101111000100010111111011000110001001110122111111122221211221121121211211112212212122222112221121222221112211212111111111111111111", "positions_angstrom": [[1.367, 3.552, 9.119], [10.093, 3.428, 11.118], [6.849, 4.914, 9.611], [8.911, 8.422, 13.879], [2.68, 0.043, 7.324], [1.785, 3.06, 7.623], [7.221, 2.867, 6.008], [5.68, 7.807, 12.363], [9.119, 9.753, 11.099], [1.906, 1.447, 7.556], [6.723, 0.288, 11.376], [4.064, 7.93, 12.321], [5.672, 4.278, 8.711], [3.181, 1.145, 13.11], [3.416, 6.464, 12.621], [3.459, 10.0, 8.67], [8.149, 3.961, 14.802], [0.466, 3.497, 6.698], [2.461, 7.602, 8.65], [0.116, 8.171, 17.718], [6.526, 1.433, 5.607], [9.294, 7.361, 12.729], [8.234, 2.994, 7.36], [7.941, 0.036, 10.33], [9.153, 5.465, 6.63], [6.622, 6.582, 11.951], [6.784, 1.289, 12.654], [6.089, 9.77, 6.841], [8.616, 1.472, 9.945], [4.19, 2.396, 13.571], [8.081, 5.749, 8.949], [0.157, 9.258, 11.033], [1.872, 2.01, 11.036], [5.876, 3.805, 6.221], [0.7, 1.946, 13.396], [8.094, 7.172, 11.647], [1.494, 5.203, 13.946], [1.175, 3.412, 10.682], [10.291, 7.312, 7.943], [7.688, 7.738, 7.418], [4.943, 3.433, 7.532], [4.556, 1.869, 15.07], [8.811, 6.591, 7.751], [9.366, 3.856, 6.478], [3.839, 0.305, 6.176], [3.67, 8.414, 10.818], [5.399, 0.698, 6.573], [1.908, 4.637, 11.431], [6.69, 5.534, 13.188], [6.045, 5.894, 10.621], [3.77, 8.978, 13.502], [7.843, 5.454, 14.33], [8.639, 2.723, 10.972], [5.242, 8.067, 8.631], [7.542, 3.782, 10.515], [0.107, 9.246, 18.985], [3.756, 8.474, 9.202], [8.5, 3.417, 5.088], [6.584, 8.789, 8.008], [3.615, 3.876, 13.34], [0.1, 7.811, 11.842], [1.533, 9.385, 7.028], [3.312, 3.668, 7.321], [7.314, 9.8, 9.057], [6.7, 0.448, 14.036], [0.505, 9.265, 9.42], [5.182, 1.82, 7.763], [1.676, 1.168, 12.404], [8.172, 2.163, 12.455], [2.63, 5.068, 12.814], [1.046, 8.33, 8.206], [1.153, 10.193, 11.926], [8.419, 9.642, 23.377], [4.921, 0.577, 24.904], [3.642, 10.028, 16.294], [0.724, 2.981, 17.457], [1.278, 7.03, 20.994], [6.689, 3.804, 20.55], [1.293, 1.784, 20.952], [6.23, 8.391, 18.844], [9.993, 2.923, 20.664], [10.166, 5.51, 23.096], [1.414, 4.391, 23.381], [3.169, 0.254, 23.093], [3.167, 5.501, 23.086], [0.011, 4.155, 19.076], [10.169, 0.259, 23.085], [8.547, 4.363, 21.279], [1.592, 5.539, 19.691], [6.668, 6.977, 24.478], [1.416, 0.576, 24.906], [3.474, 1.416, 19.647], [1.612, 0.425, 19.468], [1.414, 3.018, 24.855], [0.561, 6.724, 18.354], [1.041, 8.572, 16.512], [4.913, 3.019, 24.859], [7.99, 8.595, 15.64], [3.166, 2.975, 22.899], [8.734, 7.107, 20.14], [4.855, 9.544, 17.855], [8.416, 5.83, 24.912], [6.34, 5.917, 20.252], [1.401, 4.278, 21.279], [3.146, 9.358, 19.043], [2.417, 3.578, 16.491], [10.167, 8.233, 22.898], [6.667, 8.231, 22.895], [6.841, 7.848, 20.669], [10.168, 6.98, 24.484], [4.918, 5.828, 24.9], [4.825, 3.87, 21.302], [10.169, 2.983, 22.898], [8.886, 10.3, 16.084], [3.168, 6.974, 24.474], [3.168, 8.227, 22.89], [10.169, 1.726, 24.479], [6.669, 0.258, 23.088], [6.669, 1.724, 24.483], [3.042, 2.934, 20.819], [5.506, 2.286, 12.62], [8.419, 0.576, 24.905], [1.418, 9.641, 23.377], [3.168, 1.724, 24.483], [10.147, 8.238, 20.806], [8.039, 2.204, 20.27], [8.417, 8.271, 24.851], [3.122, 8.241, 20.745], [4.917, 8.269, 24.848], [8.42, 3.018, 24.853], [4.917, 4.386, 23.38], [6.669, 5.506, 23.089], [8.418, 4.393, 23.383], [1.495, 9.567, 21.186], [8.398, 9.425, 21.19], [4.977, 8.88, 21.221], [1.42, 8.27, 24.85], [4.919, 9.64, 23.377], [1.883, 1.248, 17.573], [4.747, 10.197, 14.739], [1.42, 5.829, 24.907], [10.285, 1.548, 19.02], [6.663, 2.979, 22.902], [5.833, 3.637, 18.702], [9.069, 7.874, 17.241], [7.735, 1.735, 16.001], [0.839, 0.099, 15.555], [6.027, 9.109, 15.94], [9.293, 5.882, 13.518], [8.85, 5.604, 17.754], [10.06, 2.26, 16.045], [5.147, 5.805, 18.376], [7.585, 6.497, 15.526], [0.076, 4.817, 16.372], [5.625, 0.774, 17.908], [3.397, 6.55, 19.658], [3.997, 2.34, 17.609], [2.81, 3.966, 19.062], [2.074, 5.809, 16.042], [8.185, 0.334, 19.133], [10.319, 3.731, 14.336]]}, "structure_after_r2SCAN": {"cell_angstrom": [10.5, 10.5, 30.0], "elements": "O O Si O Si Si Si O O O O Si O O O O O O O Si O Si O Si O Si Si O O Si O Si O O O O O Si O O Si O Si Si O O Si O O O O Si Si O O O Si O Si O O O O O O O O Si O Si Si O Hf O O Hf O Hf O O Hf O Hf O O O O O Hf Hf O O Hf O O O O Hf O O Hf O O O O O O O Hf Hf O O O O Hf O Hf O Hf Hf O O Hf Hf Hf O O Hf O O Hf O Hf O O O O Hf O Hf O O O O O Pb Pb O O Pb O Pb O O O O Sm O Pb Pb Sm", "tags": "01110001101101101001010101101101101111000100010111111011000110001001110122111111122221211221121121211211112212212122222112221121222221112211212111111111111111111", "positions_angstrom": [[1.367, 3.552, 9.119], [10.104, 3.401, 11.124], [6.843, 4.927, 9.613], [8.858, 8.446, 13.854], [2.68, 0.043, 7.324], [1.785, 3.06, 7.623], [7.221, 2.867, 6.008], [5.665, 7.839, 12.358], [9.138, 9.803, 11.092], [1.906, 1.447, 7.556], [6.715, 0.313, 11.34], [4.048, 7.952, 12.316], [5.672, 4.278, 8.711], [3.259, 1.139, 13.063], [3.429, 6.472, 12.559], [3.459, 10.0, 8.67], [8.045, 3.955, 14.756], [0.466, 3.497, 6.698], [2.461, 7.602, 8.65], [-0.016, 8.086, 17.616], [6.526, 1.433, 5.607], [9.248, 7.376, 12.716], [8.234, 2.994, 7.36], [7.944, 0.058, 10.314], [9.153, 5.465, 6.63], [6.589, 6.61, 11.908], [6.767, 1.308, 12.62], [6.089, 9.77, 6.841], [8.6, 1.5, 9.912], [4.218, 2.446, 13.506], [8.081, 5.749, 8.949], [0.16, 9.26, 11.032], [1.913, 2.016, 11.028], [5.876, 3.805, 6.221], [0.75, 1.863, 13.379], [8.063, 7.2, 11.612], [1.482, 5.287, 13.917], [1.185, 3.405, 10.685], [10.291, 7.312, 7.943], [7.688, 7.738, 7.418], [4.943, 3.433, 7.532], [4.6, 1.959, 15.004], [8.811, 6.591, 7.751], [9.366, 3.856, 6.478], [3.839, 0.305, 6.176], [3.67, 8.445, 10.812], [5.399, 0.698, 6.573], [1.88, 4.657, 11.416], [6.639, 5.505, 13.086], [6.018, 5.939, 10.565], [3.708, 8.975, 13.503], [7.753, 5.444, 14.269], [8.635, 2.73, 10.964], [5.242, 8.067, 8.631], [7.55, 3.816, 10.53], [-0.063, 9.157, 18.878], [3.756, 8.474, 9.202], [8.5, 3.417, 5.088], [6.584, 8.789, 8.008], [3.589, 3.9, 13.282], [0.067, 7.82, 11.842], [1.533, 9.385, 7.028], [3.312, 3.668, 7.321], [7.314, 9.8, 9.057], [6.623, 0.452, 13.985], [0.505, 9.265, 9.42], [5.182, 1.82, 7.763], [1.737, 1.132, 12.376], [8.179, 2.152, 12.44], [2.608, 5.11, 12.791], [1.046, 8.33, 8.206], [1.214, 10.165, 11.881], [8.211, 9.476, 23.268], [4.713, 0.411, 24.795], [3.629, 10.306, 16.295], [0.565, 2.911, 17.428], [1.078, 6.88, 20.922], [6.478, 3.637, 20.45], [1.088, 1.638, 20.863], [6.092, 8.225, 18.742], [9.774, 2.782, 20.572], [9.958, 5.344, 22.986], [1.206, 4.224, 23.272], [2.961, 0.088, 22.983], [2.959, 5.335, 22.977], [-0.245, 4.081, 19.022], [9.961, 0.093, 22.975], [8.334, 4.218, 21.169], [1.378, 5.408, 19.614], [6.461, 6.811, 24.368], [1.209, 0.41, 24.796], [3.269, 1.254, 19.559], [1.414, 0.297, 19.373], [1.206, 2.852, 24.746], [0.386, 6.652, 18.301], [0.943, 8.472, 16.429], [4.706, 2.853, 24.75], [7.848, 8.56, 15.578], [2.958, 2.809, 22.79], [8.572, 6.967, 19.966], [4.744, 9.43, 17.808], [8.208, 5.663, 24.802], [6.171, 5.768, 20.154], [1.212, 4.133, 21.177], [2.986, 9.194, 18.926], [2.173, 3.395, 16.247], [9.959, 8.066, 22.789], [6.46, 8.065, 22.785], [6.665, 7.693, 20.584], [9.96, 6.814, 24.374], [4.71, 5.662, 24.791], [4.602, 3.732, 21.172], [9.961, 2.817, 22.788], [8.702, 10.272, 16.082], [2.961, 6.808, 24.365], [2.96, 8.061, 22.781], [9.962, 1.56, 24.37], [6.462, 0.092, 22.978], [6.461, 1.558, 24.373], [2.826, 2.788, 20.697], [5.53, 2.353, 12.551], [8.211, 0.41, 24.796], [1.21, 9.475, 23.267], [2.96, 1.558, 24.374], [9.971, 8.105, 20.692], [7.822, 2.049, 20.171], [8.21, 8.105, 24.742], [2.932, 8.082, 20.629], [4.709, 8.103, 24.739], [8.212, 2.852, 24.744], [4.71, 4.22, 23.271], [6.461, 5.339, 22.98], [8.21, 4.227, 23.274], [1.301, 9.412, 21.069], [8.198, 9.227, 21.101], [4.786, 8.706, 21.092], [1.212, 8.104, 24.74], [4.711, 9.474, 23.267], [1.63, 1.115, 17.474], [4.681, 10.254, 14.686], [1.212, 5.662, 24.797], [10.09, 1.477, 18.925], [6.455, 2.813, 22.793], [5.639, 3.493, 18.591], [8.943, 7.808, 17.121], [7.627, 1.781, 16.004], [0.598, 0.031, 15.49], [5.87, 9.075, 15.876], [9.218, 5.894, 13.493], [8.672, 5.566, 17.802], [9.884, 2.21, 15.994], [4.994, 5.679, 18.276], [7.407, 6.506, 15.416], [-0.029, 4.782, 16.38], [5.59, 0.593, 18.066], [3.21, 6.354, 19.586], [3.834, 2.148, 17.415], [2.471, 3.757, 18.877], [2.004, 5.688, 16.075], [7.958, 0.172, 19.009], [10.294, 3.707, 14.288]]}, "notes_on_the_results": {"known_limit": "Where our DFT code holds a lanthanide's 4f shell in the core, it uses pslibrary's PAW files with an added f projector. That projector was set by agreement with VASP, so a repeat in VASP isn't wholly independent. "}, "run_times": ["melt and quench of 2 cells with the learned potential PET-MAD, 64 runs (161 atoms): 2,015 to 6,331 s each on 4 vCPUs (AMD EPYC, Intel Xeon).", "r²SCAN relaxation in our DFT code, 127 runs (161 atoms): 126 to 974 s each on 16 vCPUs (AMD EPYC, Intel Xeon).", "HSE06 single point in our DFT code, 4 runs (161 atoms): 677 to 1,255 s each on 16 vCPUs (AMD EPYC, Intel Xeon)."]}